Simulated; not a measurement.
{"material": "a (001) superlattice of rutile TiO₂ and GeO₂, with 3 and 1 planes of cations in turn, stress-free", "wanted": "its permittivity, soft modes and gap, as a capacitor's dielectric", "series": ["a (001) superlattice of rutile TiO₂ and another oxide, with 3 and 1 planes of cations in turn, stress-free: that oxide changes", "a (hkl) superlattice of rutile TiO₂ and GeO₂, with 3 and 1 planes of cations in turn, stress-free: the layers' plane changes", "a (001) superlattice of rutile TiO₂ and GeO₂, stress-free: the number of planes of each changes"], "method": "Plane-wave PAW DFT in VASP 6.6.1 (a patched build, r10), at 0 K and without spin, in a neutral periodic cell, Ti₃GeO₈. It has a cutoff of 600 eV, mostly the GW potentials, a correction for Pulay stress, and 24 k-points, moved a quarter of a step off Γ. The learned potential PET-MAD searched for distortions from 34 shaken starts, and PBEsol relaxed its lowest minimum. Each functional relaxed the atoms and the lattice itself, and went on downhill wherever a vibration at Γ was unstable, alone or with a strain, whose stiffness was taken from the learned potential. So only distortions with this cell's period were tried. Force constants are by central differences: along all 33 directions in PBEsol, and along the soft and polar ones (8 in r²SCAN+rVV10 and 8 in the LDA) in the others, with PBEsol's between the rest. Optical permittivities and Born charges are by perturbation theory, which VASP doesn't have for meta-GGAs. So each permittivity that is labelled r²SCAN+rVV10 has that functional's structure and forces, but PBEsol's optical part and Born charges on that structure. For fields of 1 MV/cm, the atoms are relaxed at fixed strain under the field's forces on their zero-field Born charges, with the symmetry that the field leaves. Gaps are on a finer mesh through Γ. A hybrid's is for the r²SCAN+rVV10 structure, as PBEsol's gap there plus the hybrid's change from it on a coarse mesh. The dielectric-dependent hybrid is PBE0 with its share of exact exchange set to 1 over PBEsol's mean optical permittivity there. In r²SCAN+rVV10 the force on an atom of Ge has a numerical ripple as it crosses the real-space grid. That was measured by sliding the whole crystal rigidly, at one k-point, and taken off the force constants, though some of it remains in the structure and in the values in a field. ", "definitions": "Permittivities are relative and at fixed strain, for one domain with classical ions at 0 K, and have no part from moving walls, hopping defects or carriers. a, b and c are the conventional axes of the ideal rutile structure, as this cell deforms them. Where it shears them, values along a, b and c are along the three perpendicular directions that lie nearest to them. A mean is a third of the trace. A numerical range is for every force constant being 0.1 eV/Å² stiffer or softer, and a permittivity is given as over a value where a direction that carries a dipole is too flat to resolve. The permittivity between two fields is the change in electric displacement over the change in field, each applied to the relaxed cell. An axis's soft mode is the lowest transverse vibration that gives at least a tenth of the ions' permittivity along it, or else the one that gives most. Where several give about a tenth, a slight change in the forces can change which that is. A negative frequency is an imaginary one. A polar distortion is one that allows a polarisation which the ions on their ideal sites wouldn't, and may be only a dopant's off-centring. Shifts are from the nearest ideal sites, less the anions' mean shift. Their polarisation has no part from the electrons, and includes that of the atoms that move around a dopant or vacancy, which isn't ferroelectricity. Space groups hold within 0.012 Å, and coordinations are Hoppe's effective ones. A cell's framework is the bonds of the cations on Ti's sites, up to 1.3 times each one's mean length. The cell counts as its phase while it keeps most of the ideal framework's bonds, gains few others, and keeps roughly its shape, so it may be tilted, distorted, or rebuilt around a dopant.", "known_errors": ["Against measurements, where the first method is judged by marks that were set beforehand. In these checks alone, a cell with any polar distortion counts as having a 1/ε of 0, since none of the measured crystals is ferroelectric.", "1/ε of rutile, anatase, SnO₂ and GeO₂ at room temperature, in r²SCAN+rVV10, PBEsol and the LDA: 7 values are off by a mean 27%, 31% and 21%, or with signs −23%, −31% and −19% (mark 20%). That misses.", "1/ε of rutile, titanates and BaZrO₃ under 50 K, in r²SCAN+rVV10, PBEsol and the LDA: 6 values are off by a mean 32%, 49% and 31%, or with signs −27%, −49% and −2.7% (mark 20%). That misses.", "1/ε between undoped oxides or their axes, in r²SCAN+rVV10, PBEsol and the LDA: 20 changes are off by 23%, 24% and 26% of their mean size (mark 50%); the sign is right in 20, 20 and 20 of 20 (mark 80%). That passes. Scored again afterwards, with each polar cell's own permittivity: 20 changes are off by 24%, 26% and 26% of their mean size; the sign is right in 20, 19 and 20 of 20.", "SrTiO₃'s permittivity between ±1 MV/cm at room temperature, from a fit that is probably extrapolated, and which of two directions in rutile a field lowers more, in r²SCAN+rVV10, PBEsol and the LDA: 1 value is off by 39%, 54% and 17%, or with signs 39%, 54% and 17% (mark 30%); the sign is right in 1, 1 and 1 of 1 (mark 100%). That misses.", "Undoped oxides' soft modes at room temperature, in r²SCAN+rVV10, PBEsol and the LDA: 11 values are off by a mean 17%, 27% and 15%, or with signs −14%, −27% and −9% (mark 15%). That misses.", "Undoped oxides' lattice constants at room temperature, in r²SCAN+rVV10, PBEsol and the LDA: 12 values are off by a mean 0.2%, 0.3% and 1.2%, or with signs −0.2%, −0.3% and −1.2% (mark 0.5%). That passes.", "Undoped oxides' optical permittivity, which for the first method is PBEsol's on its structure, in r²SCAN+rVV10, PBEsol and the LDA: 7 values are off by a mean 15%, 16% and 15%, or with signs 15%, 16% and 15% (mark 10%). That misses.", "Undoped oxides' gaps, mostly optical ones, in HSE06, the dielectric-dependent hybrid, r²SCAN+rVV10, PBEsol and the LDA: 18 values are off by a mean 8%, 6%, 29%, 42% and 40%, or with signs −2.6%, 3.0%, −29%, −42% and −40% (mark 10%); 11 changes are off by 38%, 20%, 38%, 48% and 43% of their mean size (mark 50%); the sign is right in 10, 11, 10, 9 and 10 of 11 (mark 80%). That passes.", "No superlattice has a check against measurements.", "Undoped rutile TiO₂ is much too soft here. Its permittivity in r²SCAN+rVV10 is about 270 along a and 440 along c, against a measured 90 and 167 at room temperature, and 115 and 251 at 4 K (Samara and Peercy). So it probably turns polar too readily with strain or dopants. In PBEsol even the stress-free crystal distorts, by its vibration at (½, ½, ¼), which the real one doesn't.", "A ferroelectric cell's permittivity is that of one frozen domain. So a dopant or strain that makes it more polar can lower it here, and yet raise it at room temperature, by bringing the Curie point nearer. No such permittivity has a check against measurements.", "A finer k-mesh moved a soft mode's force constant by up to 0.1 eV/Å² in rutile, anatase and SrTiO₃, which is about 3% of a permittivity of 100, and 30% of one of 1,000. Equivalent axes can differ by as much. Four cases were repeated whole on finer meshes, which moved their gaps by under 1%.", "In the first 63 repeats in Quantum ESPRESSO, with other potentials, PBEsol's 1/ε differed by a median 3%. Soft crystals differed more: KTaO₃'s permittivity was about 330 here and 2,500 there, and BaO's 109 and 75.", "The learned potential slightly favours polar forms. Of the first 135 cells that were searched again from another seed, two ended lower, by 1 and 4 meV per formula unit. "], "doubts": ["Some of these results are doubtful; see the notes after them."], "static_permittivity_normal_to_the_layers": {"r²SCAN+rVV10": 107, "PBEsol": 135, "LDA": 105}, "static_permittivity_along_a_b_c": {"r²SCAN+rVV10": [65.0, 65.0, 107], "PBEsol": [54.3, 54.3, 135], "LDA": [57.2, 57.2, 105]}, "mean_static_permittivity": {"r²SCAN+rVV10": 79.2, "PBEsol": 81.1, "LDA": 73.1}, "principal_static_permittivities": {"r²SCAN+rVV10": [51.3, 78.8, 107], "PBEsol": [52.6, 55.9, 135], "LDA": [48.1, 66.4, 105]}, "optical_permittivity_along_a_b_c": {"PBEsol on the r²SCAN+rVV10 structure": [6.4, 6.4, 7.62], "PBEsol": [6.27, 6.27, 7.56], "LDA": [6.38, 6.38, 7.59]}, "normal to the layers": {"static_permittivity's_numerical_range": {"r²SCAN+rVV10": [104, 111], "PBEsol": [129, 141], "LDA": [102, 108]}, "permittivity_between_fields_of_±1_MV_per_cm": {"r²SCAN+rVV10": 103, "PBEsol": 122, "LDA": 101}, "polarisation_gained_in_each_field_uC_per_cm2": {"r²SCAN+rVV10": [8.99, 8.99], "PBEsol": [10.69, 10.69], "LDA": [8.82, 8.82]}, "energy_stored_in_each_field_J_per_cm3": {"r²SCAN+rVV10": [4.37, 4.37], "PBEsol": [5.05, 5.05], "LDA": [4.31, 4.31]}}, "soft_mode_along_a_b_c_per_cm": {"r²SCAN+rVV10": [130, 130, 120], "PBEsol": [152, 152, 107], "LDA": [136, 136, 123]}, "its_share_of_the_ions'_permittivity": {"r²SCAN+rVV10": [0.38, 0.38, 0.6], "PBEsol": [0.16, 0.16, 0.67], "LDA": [0.3, 0.3, 0.58]}, "the_cell's_lowest_and_highest_optical_vibration_per_cm": {"PBEsol": [102, 798]}, "gap_eV": {"r²SCAN+rVV10": 2.02, "PBEsol": 1.62, "LDA": 1.57, "HSE06": 3.24, "dielectric-dependent hybrid": 3.0}, "dielectric-dependent_hybrid's_share_of_exact_exchange": 0.147, "space_group": {"r²SCAN+rVV10": "Amm2, with a polar distortion", "PBEsol": "Amm2, with a polar distortion", "LDA": "Amm2, with a polar distortion"}, "a_b_c_A": {"r²SCAN+rVV10": [4.54, 4.54, 2.94], "PBEsol": [4.553, 4.553, 2.936], "LDA": [4.51, 4.51, 2.915]}, "angles_deg": {"r²SCAN+rVV10": [90.0, 90.0, 89.7], "PBEsol": [90.0, 90.0, 89.6], "LDA": [90.0, 90.0, 89.7]}, "volume_per_formula_unit_A3": {"r²SCAN+rVV10": 30.3, "PBEsol": 30.43, "LDA": 29.66}, "mean_polar_shift_of_Ti_along_a_b_c_A": {"r²SCAN+rVV10": [0.062, 0.062, 0.0], "PBEsol": [0.078, 0.078, 0.0], "LDA": [0.065, 0.065, 0.0]}, "polarisation_of_the_ions'_shifts_by_formal_charges_uC_per_cm2": {"r²SCAN+rVV10": 13.4, "PBEsol": 16.9, "LDA": 14.2}, "what_explains_them_in_r²SCAN+rVV10": {"by_element": {"Ti": {"mean_bond_A": 1.948, "shortest_bond_A": 1.888, "coordination": 5.9, "largest_shift_A": 0.12, "mean_PBEsol_born_charge_along_a_b_c_e": [5.81, 5.81, 7.1]}, "Ge": {"mean_bond_A": 1.899, "shortest_bond_A": 1.889, "coordination": 6.0, "largest_shift_A": 0.01, "mean_PBEsol_born_charge_along_a_b_c_e": [4.78, 4.78, 5.35]}, "O": {"largest_shift_A": 0.05, "mean_PBEsol_born_charge_along_a_b_c_e": [-2.78, -2.78, -3.33]}}, "framework's_bonds": {"ideal": 24, "lost": 0, "new": 0}, "valence_edge": {"over_the_mean_potential_at_the_oxygen_cores_eV": 122.9, "elements'_shares": {"O": 0.99}}, "conduction_edge": {"over_the_mean_potential_at_the_oxygen_cores_eV": 124.93, "elements'_shares": {"Ti": 0.8, "O": 0.11, "Ge": 0.09}}}, "changes": {"from": "rutile TiO₂, stress-free", "1000 over the mean static permittivity": {"r²SCAN+rVV10": 9.5, "PBEsol": 10.2, "LDA": 9.6, "methods_agree_on_the_sign": "yes"}, "the gap, in eV": {"r²SCAN+rVV10": -0.19, "PBEsol": -0.25, "LDA": -0.27, "HSE06": -0.16, "dielectric-dependent hybrid": 0.0, "methods_agree_on_the_sign": "too close to tell"}}, "r²SCAN+rVV10_structure": {"cell_A": [[4.54, 0.012, 0.0], [0.012, 4.54, 0.0], [0.0, 0.0, 5.88]], "fractional_positions": {"Ti": "0.0076 0.0076 0.9981; 0.5156 0.5156 0.2500; 0.0076 0.0076 0.5019", "Ge": "0.4955 0.4955 0.7500", "O": "0.3038 0.3038 0.9932; 0.6898 0.6898 0.9917; 0.1916 0.8013 0.2500; 0.8013 0.1916 0.2500; 0.3038 0.3038 0.5068; 0.6898 0.6898 0.5083; 0.1976 0.7960 0.7500; 0.7960 0.1976 0.7500"}}, "notes_on_the_results": {"doubts": ["In r²SCAN+rVV10, PBEsol and the LDA the cell is polar, so its permittivity may be a frozen ferroelectric's, and far from that at room temperature."]}, "run_times": ["a search with the learned potential PET-MAD, 3 runs (12 to 24 atoms): 45 to 63 s each on 16 vCPUs (AMD EPYC).", "PBEsol relaxation in VASP, 8 runs (12 to 24 atoms): 106 to 577 s each on 16 vCPUs (AMD EPYC, Intel Xeon).", "PBEsol forces on displaced atoms in VASP, 10 runs (12 to 24 atoms): 512 to 964 s each on 16 vCPUs (AMD EPYC, Intel Xeon).", "r²SCAN+rVV10 relaxation in VASP, 5 runs (12 to 24 atoms): 615 to 1,492 s each on 16 vCPUs (AMD EPYC, Intel Xeon).", "PBEsol permittivity and Born charges by perturbation theory in VASP, 4 runs (12 to 24 atoms): 200 to 1,226 s each on 16 vCPUs (AMD EPYC, Intel Xeon).", "r²SCAN+rVV10 forces on displaced atoms in VASP, 5 runs (12 to 24 atoms): 676 to 924 s each on 16 vCPUs (AMD EPYC, Intel Xeon).", "r²SCAN+rVV10 forces on a crystal that slides across the grid in VASP, 3 runs (12 to 24 atoms): 154 to 209 s each on 16 vCPUs (AMD EPYC, Intel Xeon).", "r²SCAN+rVV10 relaxation under constant forces in VASP (12 atoms): 408 s on 16 vCPUs (Intel Xeon).", "r²SCAN+rVV10 levels on a fine mesh in VASP (12 atoms): 337 s on 16 vCPUs (AMD EPYC).", "PBEsol relaxation under constant forces in VASP (12 atoms): 119 s on 16 vCPUs (AMD EPYC).", "PBEsol levels on a fine mesh in VASP, 4 runs (12 to 24 atoms): 126 to 295 s each on 16 vCPUs (AMD EPYC, Intel Xeon).", "LDA relaxation in VASP, 3 runs (12 to 24 atoms): 76 to 877 s each on 16 vCPUs (AMD EPYC, Intel Xeon).", "LDA forces on displaced atoms in VASP, 3 runs (12 to 24 atoms): 286 to 407 s each on 16 vCPUs (AMD EPYC, Intel Xeon).", "LDA permittivity and Born charges by perturbation theory in VASP (12 atoms): 187 s on 16 vCPUs (Intel Xeon).", "LDA relaxation under constant forces in VASP (12 atoms): 104 s on 16 vCPUs (AMD EPYC).", "LDA levels on a fine mesh in VASP (12 atoms): 140 s on 16 vCPUs (AMD EPYC).", "HSE06 single point in VASP, 3 runs (12 to 24 atoms): 323 to 667 s each on 32 vCPUs (AMD EPYC, Intel Xeon).", "dielectric-dependent hybrid single point in VASP (12 atoms): 260 s on 32 vCPUs (AMD EPYC)."]}